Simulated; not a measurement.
{"formula": "TbPO4", "space_group": "I4_1/amd", "property": "point defect", "of": {"defect": "Cl on O's site"}, "method": {"name": "HSE06 supercell at one k-point, with the atoms held where r²SCAN left them after a search in PBEsol, and corrected for its size", "program": "VASP 6.6.1, with our DFT code for the band gap and the permittivities, and pydefect 0.10.1 for the correction"}, "notes": ["Charges from +1 to −1 were calculated, in a supercell of 72 atoms whose images lie 9.8 Å apart. There, at one mean-value k-point, away from Γ, VASP relaxed twelve defect structures with PBEsol, and then, with r²SCAN, the best at each charge that the defect held. A relaxation stops, often at its first step in the second functional, once it is predicted to gain under 4 meV more in the first or 8 meV in the second, and that gain is counted. One that runs out of steps may have up to 50 meV left. The size correction (after Kumagai and Oba) uses a static permittivity of 8.1 to 9.1 by axis.", "Only the nearest neighbours are listed, so longer bonds may be left out.", "The remaining notes are on the crystal's structure and ground state.", "Tb is calculated as trivalent, with its 4f electrons held in the core, so their moment and levels are left out. Its PAW file is pslibrary's, regenerated with an added f projector that was set by agreement with VASP.", "Tb's filled 4f level can really lie above the anions' bands, and narrow the gap greatly.", "The gap in r²SCAN is usually too narrow, unless a real 4f level lies inside it."], "caution": "Some of these results are doubtful; see the notes after them.", "values": {"host_band_gap_eV": 7.88, "stable_charges": [1, -1], "transition_levels": [{"charges": "+1/-1", "above_valence_band_eV": 4.53, "below_conduction_band_eV": 3.35}]}, "structure": {"origin_choice": 2, "cell": {"a": 6.925, "c": 6.044}, "sites": [["Tb", "4a", 0, 0.75, 0.125], ["P", "4b", 0, 0.25, 0.375], ["O", "16h", 0, 0.0757, 0.2164]], "relaxed_in": "r²SCAN", "starting_structure": "a measured one from the Crystallography Open Database"}, "ground_state": {"method": "r²SCAN", "program": "our DFT code", "energy_above_hull_meV_per_atom": 0, "magnetic_order_without_4f_moments": "none"}, "notes_on_the_results": {"notes": ["VASP then ran HSE06 on three of the defect's structures and on the perfect cell, with the atoms held. Those are the states that were stable in r²SCAN or might become so, and the hybrid hasn't tested any other charge. The valence-band top is the perfect cell's highest level, moved by r²SCAN's step from its k-point to the true top, and the gap of 7.9 eV is HSE06's by our DFT code. The 4f electrons of Tb are held in the core, so any band edge, level or trapping that they would bring is left out.", "As the Fermi level rises through the gap, the defect's charge goes from +1 to −1. (+1/−1) lies 4.53 eV above the valence-band top and 3.35 eV below the conduction-band bottom. It takes more than one electron at once (negative U), and there the charge 0 lies 0.48 eV higher.", "Counting from the valence-band top, the study from r²SCAN's energies, in the same gap, has (+1/−1) at 4.50 eV.", "At a charge of +1, it has 1 P at 2.03 Å and 2 Tb at 2.59 to 2.70 Å, where O had 1 P at 1.54 Å and 2 Tb at 2.32 to 2.39 Å, and lies 0.3 Å off the site. At a charge of −1, it has 2 Tb at 2.52 to 2.61 Å, 6 O at 2.75 to 2.97 Å and 1 P at 2.89 Å, where O had 1 P at 1.54 Å, 2 Tb at 2.32 to 2.39 Å and 6 O at 2.41 to 2.97 Å, and one P atom has moved 1.3 Å away from the defect's site.", "HSE06 often makes so wide a gap too narrow, by a few tenths of an eV or, in the widest, by over 2 eV, so levels may lie further from one edge or both than is given, and one just inside the true gap may be missed.", "The remaining notes are on the crystal's structure and ground state.", "Only estimates put some other structures of this formula higher, so one may still be lower. They rest partly on a stored DFT result in VASP's r²SCAN, shifted by a fit to the scale of our DFT code's r²SCAN, and partly on a structure that a learned potential relaxed, and DFT didn't."], "on_the_method": {"known_error": "Twenty donors' levels were 0.13 eV from measured ones on average, but the eight deeper than 0.1 eV were 0.3 off and the worst 1.2."}}, "run_times": {"this_property": ["Our DFT code, r²SCAN single point (12 atoms, 4×4×4 k-mesh): 8 s on 4 vCPUs (Intel Xeon).", "Our DFT code, HSE06 single point with band energies (12 atoms, 32 k-points, bands at 2 k-points): 18 s on 16 vCPUs (Intel Xeon).", "Our DFT code, r²SCAN single point with band energies (12 atoms, 5×5×5 k-mesh, bands at 4 k-points): 9 s on 4 vCPUs (Intel Xeon).", "Our DFT code, r²SCAN DFPT Γ-point phonons, permittivity and Born charges with their ground state (12 atoms, 4×4×4 k-mesh): 43 s on 16 vCPUs (AMD EPYC).", "pydefect, finite-size charge corrections, 12 runs: 2 to 3 s each on 4 vCPUs (AMD EPYC), summing to 27 s.", "Its runs, timed or not, include those on the perfect crystal, and the semilocal search for the defect's structures."]}}